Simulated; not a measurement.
{"formula": "PdBiSb", "space_group": "P4/nmm", "property": "Bader charges", "method": {"name": "r²SCAN+rVV10, with Bader's analysis of the density", "program": "our DFT code", "known_error": "In our tests on over 100 crystals, our DFT code's and VASP's mean charges of an element differed by 0.01 e in the median, and by about 0.3 e at most, in perchlorates, where our DFT code's match a calculation with all the electrons."}, "notes": ["A Bader charge is not an oxidation state: in a salt it's usually smaller, and in an alloy it also counts how the atoms share the space.", "Our own script averages the atoms' charges, and gives any maximum of the density on a bond between two like atoms of a non-metal or metalloid to those atoms.", "Electrons between the atoms, as in an electride, count as an atom's unless the density has a maximum there.", "The values leave out spin–orbit coupling."], "caution": "The crystal's structure or ground state is in some doubt; see the notes after the results.", "structure": {"origin_choice": 2, "cell": {"a": 4.722, "c": 6.652}, "sites": [["Pd", "2c", 0.25, 0.25, 0.2734], ["Bi", "2a", 0.75, 0.25, 0], ["Sb", "2b", 0.75, 0.25, 0.5]], "relaxed_in": "r²SCAN+rVV10", "starting_structure": "a calculated one from the Alexandria database"}, "values": {"mean_charges_e": {"Pd": -0.51, "Bi": 0.28, "Sb": 0.23}, "mean_basin_volumes_Å3": {"Pd": 20.2, "Bi": 28.0, "Sb": 26.0}}, "ground_state": {"method": "r²SCAN+rVV10", "program": "our DFT code", "energy_above_hull_meV_per_atom": 53, "magnetic_order": "none"}, "notes_on_the_results": {"notes": ["The remaining notes are on the crystal's structure and ground state.", "Another structure of this formula, one built by analogy with a form of PtBiSb, in space group P2_13, lies 36 meV per atom below the crystal."]}, "run_times": {"this_property": ["Our DFT code, r²SCAN+rVV10 single point with Bader charges (6 atoms, 576 k-points): 30 s on 4 vCPUs (Intel Xeon)."]}}